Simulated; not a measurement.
{"material": "Cmcm Fe₃Al₂Si₄(010) on Im-3m Li(100)", "family": "joints between two conductors", "design": {"substrate": "Li", "film": "Fe3Al2Si4", "fit": 1}, "method": "One abrupt interface between two stoichiometric slabs in vacuum, at 0 K, with the film strained to the substrate. Indices are on the axes of each space group's standard setting. Each crystal was relaxed beforehand in r²SCAN+rVV10 in VASP. The learned potential PET-MAD ranked its faces and endings, and with D3 chose the arrangement, and but for magnetic metals and some other magnets set the film's thinning and inner displacements and each slab's far face, which DFT holds as they are. r²SCAN+rVV10 in our DFT code (PAW, 480 eV, dipole correction) relaxed up to 6 Å on each side of the interface, and the same atoms of each slab alone, for up to three pairs of endings. The values are those of the pair with the highest work of separation less the cost of its two cuts, which is the potential's less what the bare slabs gain in DFT.", "check_against_measurements": {"summary": "The works were compared with published values for 30 pairs. The 6 pairs of solid elements, whose values rest on estimated surface energies, were 0.27 J/m² off (root mean square), but the 24 of a metal on a carbide, nitride or boride, mostly measured as liquid drops and then raised by 28% (the median by which the solid metals' calculated surface energies exceed their liquids' measured surface tensions), were 1.3 J/m² too high on average, and their differences hardly beat predicting none (1.15 against 1.26 J/m²). The work functions of 41 faces, nearly all of elements, were 0.31 eV off, and 0.11 eV too low on average. Works between other compounds, and the distance, are unchecked. About a fifth of the library was added after this comparison: most of its magnets, ordered alloys and semimetals, every crystal of over 24 atoms, and those with Pr, Nd or a noble gas.", "properties": {"work of separation": {"bar": "missed, with an error in a change of 1.18 J/m², against a bar of 0.45 and 1.44 for predicting no change", "least_change_taken_as_resolved": "1.45 J/m²"}, "contact potential": {"bar": "missed, with an error in a change of 0.41 eV, against a bar of 0.30 and 0.82 for predicting no change", "least_change_taken_as_resolved": "0.45 eV"}}}, "warnings": ["Nothing tests whether the two crystals would react, or whether this interface could be grown. Other faces, endings or oxygen contents can give very different values."], "caution": "Some of these results are doubtful; see the notes after them.", "substrate": {"formula": "Li", "space_group": "Im-3m", "lattice_lengths_A": [3.474, 3.474, 3.474], "face": "(100)", "cells_in_the_ending": 1, "outer_planes_before_relaxing": "Li, Li at 1.7 Å", "bare_work_function_eV": 3.06}, "film": {"formula": "Fe3Al2Si4", "space_group": "Cmcm", "lattice_lengths_A": [3.621, 12.104, 9.961], "face": "(010)", "cells_in_the_ending": 1, "outer_planes_before_relaxing": "Si, Al₂Si at 1.2 Å, Fe₃ at 2.4 Å, Si₂ at 2.7 Å", "note": "The lattice lengths are the unstrained crystal's, and the bare levels the strained film's.", "bare_work_function_eV": 5.14}, "fit": "3 cells of Fe₃Al₂Si₄(010) on 9 of Li(100), with [10-1] along [001], in 108.6 Å² and 171 atoms; the film is strained by +2.3% and −1.8% in the plane and −0.1% along its normal", "values": {"work_of_separation_J_per_m2": 2.27, "shortest_distance_across_A": 2.41, "contact_potential_eV": 2.08}, "standard_errors": {"work_of_separation_J_per_m2": 0.1, "contact_potential_eV": 0.58, "shortest_distance_across_A": 0.01}, "definitions": {"work_of_separation_J_per_m2": "The energy to part the interface into two relaxed slabs, with the film still strained.", "shortest_distance_across_A": "The shortest distance between an atom of the substrate and one of the film.", "contact_potential_eV": "The film's work function less the substrate's, on the bare faces that join.", "standard_errors": "Rough allowances for tied endings, a field in a slab, charge in r²SCAN's bands or a semimetal's gap on the k-mesh. They aren't statistical, and leave out the method's own error."}, "search": ["the learned potential PET-MAD, with D3's dispersion, relaxed 30 placings of 3 pairs of endings, and has a work of separation of 2.46 J/m² for this one", "Fe₃Al₂Si₄ ends, before relaxing and in one cell of its face, in Si, Al₂Si at 1.2 Å, Fe₃ at 2.4 Å, Si₂ at 2.7 Å"], "other_endings": ["in the same DFT with Fe₃Al₂Si₄ ending in Al₂Si, Fe₃ at 1.2 Å, Si₂ at 1.6 Å, Si₂ at 2.5 Å, which ranks 0.08 J/m² behind: contact potential +0.91 eV and work of separation 2.07 J/m² (its joined cell's furthest atom, of Li, moved 1.58 Å; less sure, for a rearranged joined cell)", "in the same DFT with Fe₃Al₂Si₄ ending in Al₂, Fe₃ at 1.1 Å, Si₂ at 1.5 Å, Si₂ at 2.3 Å, which ranks 0.22 J/m² behind: contact potential +0.98 eV and work of separation 2.07 J/m² (its joined cell's furthest atom, of Li, moved 2.27 Å; less sure, for a rearranged joined cell and a slab that may have changed form)", "another pair of endings ties with the first, in this ranking or in the potential's alone, so its values could have come first"], "bonding": "shortest distance across 2.41 Å (Si–Li, the film's atom first); contacts within 1.17 times their covalent radii and 0.7 Å of both atoms' shortest: Si–Li 23.9 per nm² at 2.41–2.79 Å, Al–Li 15.7 per nm² at 2.57–2.90 Å, Fe–Li 8.3 per nm² at 2.88–3.03 Å", "structure": {"cell_A": [[-10.422, 0.0, 0.0], [-3.474, -10.422, 0.0], [0.0, 0.0, 35.84]], "symbols": "Li Li Li Li Li Li Li Li Li Li Li Li Li Li Li Li Li Li Li Li Li Li Li Li Li Li Li Li Li Li Li Li Li Li Li Li Li Li Li Li Li Li Li Li Li Li Li Li Li Li Li Li Li Li Li Li Li Li Li Li Li Li Li Al Al Fe Fe Fe Si Si Si Si Si Si Fe Fe Fe Al Al Si Si Al Al Fe Fe Fe Si Si Si Si Si Si Fe Fe Fe Al Al Si Si Al Al Fe Fe Fe Si Si Si Si Si Si Fe Fe Fe Al Al Si Si Al Al Fe Fe Fe Si Si Si Si Si Si Fe Fe Fe Al Al Si Si Al Al Fe Fe Fe Si Si Si Si Si Si Fe Fe Fe Al Al Si Si Al Al Fe Fe Fe Si Si Si Si Si Si Fe Fe Fe Al Al Si Si", "substrate_atoms": 63, "positions_from_the_learned_potential_A": [[-10.42, -6.93, 6.82], [-8.68, -5.2, 8.67], [-10.42, -6.94, 10.35], [-8.68, -5.21, 12.03], [-10.38, -6.8, 13.45], [-8.82, -5.05, 15.64], [-10.82, -5.96, 17.49], [-10.42, -3.46, 6.82], [-8.68, -1.73, 8.67], [-10.42, -3.47, 10.35], [-8.68, -1.74, 12.03], [-10.45, -3.38, 13.92], [-7.96, -1.48, 15.63], [-9.76, -2.71, 17.31], [-6.95, -6.93, 6.82], [-5.21, -5.2, 8.67], [-6.95, -6.94, 10.35], [-5.21, -5.21, 12.03], [-7.16, -7.11, 13.48], [-4.35, -4.45, 16.52], [-6.24, -5.95, 15.66], [-6.95, -3.46, 6.82], [-5.21, -1.73, 8.67], [-6.95, -3.47, 10.35], [-5.21, -1.74, 12.03], [-6.83, -3.62, 13.96], [-3.0, -0.68, 16.7], [-5.19, -1.95, 15.57], [-10.42, -10.41, 6.82], [-8.68, -8.67, 8.67], [-10.42, -10.42, 10.35], [-8.68, -8.68, 12.03], [-10.05, -10.21, 13.98], [-7.66, -8.92, 15.66], [-9.93, -7.95, 15.8], [-3.47, -6.93, 6.82], [-1.74, -5.2, 8.67], [-3.47, -6.94, 10.35], [-1.74, -5.21, 12.03], [-3.81, -6.48, 13.8], [-12.11, -5.41, 15.21], [-3.09, -6.95, 16.93], [-3.47, -3.46, 6.82], [-1.74, -1.73, 8.67], [-3.47, -3.47, 10.35], [-1.74, -1.74, 12.03], [-3.36, -3.37, 13.78], [-0.25, -0.17, 16.82], [-1.98, -3.23, 16.8], [-6.95, -10.41, 6.82], [-5.21, -8.67, 8.67], [-6.95, -10.42, 10.35], [-5.21, -8.68, 12.03], [-3.36, -0.21, 13.64], [-4.93, -8.73, 14.87], [-5.43, -8.03, 17.39], [-3.47, -10.41, 6.82], [-12.16, -8.67, 8.67], [-3.47, -10.42, 10.35], [-12.16, -8.68, 12.03], [-10.41, -0.47, 13.88], [-12.52, -8.55, 14.78], [-11.76, -9.5, 17.25], [-10.84, -4.02, 29.02], [-2.91, -3.04, 29.02], [-1.08, -1.8, 27.99], [-5.1, -2.26, 27.98], [-7.49, -1.34, 27.98], [-3.28, -0.96, 27.69], [-9.31, -2.63, 27.7], [-6.87, -3.54, 27.21], [-1.66, -3.54, 26.66], [-4.11, -2.61, 25.99], [-8.47, -0.99, 25.99], [-2.24, -1.34, 25.6], [-10.35, -2.26, 25.61], [-6.29, -1.8, 25.59], [-10.48, -10.01, 24.54], [-4.42, -0.55, 24.54], [-1.66, -3.54, 24.34], [-6.29, -1.8, 23.29], [-11.34, -5.77, 23.13], [-3.56, -4.78, 23.12], [-1.66, -3.55, 22.04], [-5.73, -4.0, 22.02], [-8.01, -3.08, 22.02], [-3.87, -2.71, 21.67], [-9.88, -4.35, 21.66], [-6.29, -1.81, 20.93], [-1.03, -1.84, 20.72], [-3.53, -0.89, 19.99], [-11.4, -9.68, 20.0], [-2.81, -3.06, 19.64], [-10.92, -4.03, 19.59], [-6.85, -3.53, 19.57], [-7.58, -1.36, 18.49], [-4.94, -2.3, 18.42], [-2.56, -5.05, 18.36], [-6.89, -3.57, 17.1], [-11.99, -7.5, 29.02], [-4.07, -6.52, 29.02], [-2.24, -5.27, 27.99], [-6.25, -5.74, 27.98], [-8.64, -4.81, 27.98], [-4.44, -4.44, 27.69], [-10.46, -6.11, 27.7], [-8.03, -7.01, 27.21], [-2.82, -7.01, 26.66], [-5.27, -6.09, 25.99], [-9.63, -4.46, 25.99], [-3.39, -4.82, 25.6], [-11.51, -5.74, 25.61], [-7.45, -5.28, 25.59], [-8.16, -3.06, 24.54], [-5.58, -4.02, 24.54], [-2.82, -7.02, 24.34], [-7.45, -5.28, 23.29], [-12.5, -9.25, 23.12], [-4.72, -8.25, 23.13], [-2.82, -7.0, 22.04], [-6.9, -7.47, 22.04], [-9.17, -6.55, 22.04], [-5.02, -6.18, 21.67], [-11.04, -7.84, 21.66], [-7.43, -5.25, 20.94], [-2.2, -5.3, 20.67], [-4.67, -4.34, 20.0], [-9.05, -2.73, 20.0], [-3.98, -6.57, 19.61], [-12.07, -7.47, 19.6], [-8.02, -7.0, 19.62], [-8.7, -4.8, 18.55], [-6.1, -5.72, 18.5], [-3.33, -8.79, 18.43], [-8.03, -6.98, 17.28], [-9.68, -0.55, 29.02], [-5.22, -9.99, 29.02], [-3.4, -8.75, 27.99], [-7.41, -9.21, 27.98], [-9.8, -8.29, 27.98], [-5.6, -7.91, 27.69], [-11.62, -9.58, 27.7], [-5.72, -0.06, 27.21], [-0.5, -0.06, 26.66], [-6.42, -9.56, 25.99], [-10.79, -7.94, 25.99], [-4.55, -8.29, 25.6], [-12.67, -9.21, 25.61], [-8.61, -8.75, 25.59], [-9.32, -6.53, 24.54], [-6.74, -7.5, 24.54], [-0.5, -0.07, 24.34], [-8.61, -8.75, 23.29], [-10.18, -2.3, 23.13], [-2.4, -1.31, 23.12], [-0.51, -0.08, 22.03], [-4.58, -0.52, 22.02], [-10.34, -10.03, 22.02], [-6.18, -9.66, 21.66], [-8.73, -0.89, 21.65], [-8.61, -8.75, 20.94], [-3.4, -8.75, 20.75], [-5.86, -7.8, 20.02], [-10.2, -6.19, 20.04], [-5.15, -9.96, 19.6], [-9.78, -0.55, 19.58], [-5.73, -0.07, 19.58], [-9.88, -8.26, 18.58], [-7.35, -9.25, 18.56], [-1.34, -1.6, 18.43], [-9.25, -10.42, 17.15]], "relaxed_positions_A": [[-10.42, -6.93, 6.82], [-8.68, -5.2, 8.67], [-10.42, -6.94, 10.35], [-8.68, -5.21, 12.03], [-10.37, -6.84, 13.47], [-8.81, -5.06, 15.66], [-10.79, -5.93, 17.45], [-10.42, -3.46, 6.82], [-8.68, -1.73, 8.67], [-10.42, -3.47, 10.35], [-8.68, -1.74, 12.03], [-10.43, -3.44, 13.9], [-7.91, -1.49, 15.66], [-9.73, -2.72, 17.26], [-6.95, -6.93, 6.82], [-5.21, -5.2, 8.67], [-6.95, -6.94, 10.35], [-5.21, -5.21, 12.03], [-7.17, -7.08, 13.56], [-4.28, -4.48, 16.7], [-6.2, -5.9, 15.72], [-6.95, -3.46, 6.82], [-5.21, -1.73, 8.67], [-6.95, -3.47, 10.35], [-5.21, -1.74, 12.03], [-6.85, -3.6, 13.96], [-2.95, -0.75, 16.81], [-5.17, -2.0, 15.63], [-10.42, -10.41, 6.82], [-8.68, -8.67, 8.67], [-10.42, -10.42, 10.35], [-8.68, -8.68, 12.03], [-10.02, -10.23, 14.03], [-7.62, -8.94, 15.71], [-9.91, -7.95, 15.82], [-3.47, -6.93, 6.82], [-1.74, -5.2, 8.67], [-3.47, -6.94, 10.35], [-1.74, -5.21, 12.03], [-3.81, -6.51, 13.77], [-12.12, -5.44, 15.15], [-3.0, -6.99, 16.95], [-3.47, -3.46, 6.82], [-1.74, -1.73, 8.67], [-3.47, -3.47, 10.35], [-1.74, -1.74, 12.03], [-3.41, -3.4, 13.79], [-0.26, -0.16, 16.85], [-1.93, -3.27, 16.8], [-6.95, -10.41, 6.82], [-5.21, -8.67, 8.67], [-6.95, -10.42, 10.35], [-5.21, -8.68, 12.03], [-3.38, -0.21, 13.68], [-4.91, -8.72, 14.87], [-5.41, -8.04, 17.4], [-3.47, -10.41, 6.82], [-12.16, -8.67, 8.67], [-3.47, -10.42, 10.35], [-12.16, -8.68, 12.03], [-10.41, -0.52, 13.93], [-12.5, -8.59, 14.75], [-11.78, -9.49, 17.25], [-10.84, -4.01, 29.1], [-2.91, -3.03, 29.09], [-1.09, -1.78, 28.07], [-5.1, -2.25, 28.05], [-7.49, -1.32, 28.06], [-3.29, -0.95, 27.76], [-9.31, -2.62, 27.77], [-6.88, -3.52, 27.29], [-1.67, -3.52, 26.73], [-4.12, -2.6, 26.06], [-8.48, -0.97, 26.07], [-2.24, -1.33, 25.68], [-10.36, -2.25, 25.68], [-6.3, -1.79, 25.67], [-10.49, -9.99, 24.62], [-4.43, -0.53, 24.61], [-1.66, -3.53, 24.41], [-6.3, -1.79, 23.36], [-11.35, -5.75, 23.19], [-3.56, -4.77, 23.18], [-1.67, -3.53, 22.09], [-5.73, -3.97, 22.07], [-8.02, -3.08, 22.07], [-3.85, -2.71, 21.69], [-9.9, -4.34, 21.69], [-6.29, -1.79, 20.97], [-1.07, -1.8, 20.8], [-3.54, -0.88, 20.0], [-11.39, -9.66, 20.0], [-2.81, -3.08, 19.66], [-10.94, -3.98, 19.63], [-6.85, -3.52, 19.63], [-7.58, -1.35, 18.49], [-4.96, -2.28, 18.43], [-2.47, -5.11, 18.42], [-6.86, -3.57, 17.11], [-12.0, -7.48, 29.1], [-4.07, -6.5, 29.09], [-2.25, -5.26, 28.07], [-6.26, -5.72, 28.05], [-8.65, -4.8, 28.06], [-4.45, -4.42, 27.76], [-10.47, -6.09, 27.77], [-8.04, -7.0, 27.29], [-2.83, -7.0, 26.73], [-5.27, -6.07, 26.06], [-9.64, -4.45, 26.07], [-3.4, -4.8, 25.68], [-11.52, -5.72, 25.68], [-7.46, -5.26, 25.67], [-8.17, -3.04, 24.62], [-5.59, -4.01, 24.61], [-2.82, -7.0, 24.41], [-7.46, -5.26, 23.36], [-12.51, -9.23, 23.18], [-4.72, -8.24, 23.19], [-2.82, -6.99, 22.09], [-6.89, -7.45, 22.09], [-9.18, -6.55, 22.09], [-5.01, -6.18, 21.68], [-11.06, -7.82, 21.68], [-7.44, -5.25, 20.98], [-2.23, -5.27, 20.76], [-4.68, -4.34, 20.01], [-9.05, -2.71, 20.01], [-3.98, -6.58, 19.63], [-12.09, -7.42, 19.63], [-8.03, -6.99, 19.69], [-8.69, -4.79, 18.55], [-6.13, -5.72, 18.51], [-3.34, -8.8, 18.51], [-8.03, -6.98, 17.29], [-9.69, -0.54, 29.1], [-5.23, -9.98, 29.09], [-3.4, -8.73, 28.07], [-7.42, -9.19, 28.05], [-9.81, -8.27, 28.06], [-5.6, -7.9, 27.76], [-11.63, -9.57, 27.77], [-5.72, -0.05, 27.29], [-0.51, -0.05, 26.73], [-6.43, -9.55, 26.06], [-10.8, -7.92, 26.07], [-4.56, -8.27, 25.68], [-12.67, -9.19, 25.68], [-8.62, -8.74, 25.67], [-9.33, -6.52, 24.62], [-6.75, -7.48, 24.61], [-0.51, -0.05, 24.41], [-8.61, -8.74, 23.36], [-10.19, -2.28, 23.19], [-2.41, -1.3, 23.18], [-0.51, -0.06, 22.09], [-4.58, -0.5, 22.07], [-10.34, -10.03, 22.06], [-6.17, -9.66, 21.69], [-8.74, -0.87, 21.68], [-8.62, -8.75, 20.98], [-3.41, -8.73, 20.83], [-5.87, -7.81, 20.03], [-10.21, -6.16, 20.04], [-5.13, -10.0, 19.64], [-9.79, -0.52, 19.63], [-5.73, -0.06, 19.63], [-9.88, -8.24, 18.57], [-7.37, -9.24, 18.55], [-1.25, -1.68, 18.48], [-9.26, -10.42, 17.15]], "largest_force_eV_per_A": 0.06}, "notes_on_the_results": {"warnings": ["The joined cell has rearranged, moving an atom of Li in Li by 2.9 Å, and another search could end elsewhere."]}, "run_times": ["structure search with the learned potential PET-MAD and D3 (171 atoms): 333 s on 16 vCPUs (Intel Xeon).", "r²SCAN+rVV10 relaxation of a slab in our DFT code, 6 runs (108 to 171 atoms): 180 to 381 s each on 16 vCPUs (AMD EPYC, Intel Xeon).", "r²SCAN+rVV10 single point of a slab in our DFT code, 7 runs (63 to 171 atoms): 15 to 778 s each on 16 vCPUs (AMD EPYC, Intel Xeon).", "r²SCAN+rVV10 relaxation of a slab in our DFT code (63 atoms): 29 s on 16 vCPUs (AMD EPYC)."]}